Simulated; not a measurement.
{"material": "ScB₂ on 4H-SiC(0001)", "family": "contacts to silicon carbide", "design": {"semiconductor": "4H-SiC", "face": "(0001)", "contact": "ScB2"}, "name": "ScB₂ on 4H-SiC(0001)", "semiconductor": "4H-SiC", "semiconductor_face": "(0001)", "contact": "ScB2", "contact_structure": "relaxed from COD 1510831", "contact_space_group": "P6/mmm", "spin": "none, so any magnetic order is left out", "terminating_element": null, "segregated_element": null, "method": "Periodic cells of alternating semiconductor and contact, each with two interfaces and its own orientation of the contact, which takes the strain. The learned potential PET-MAD chose each cell's endings and arrangement. Our DFT code then relaxed all but the semiconductor's middle in r²SCAN (PAW, 480 eV). A barrier joins r²SCAN's Fermi level to the bulk's HSE06 band edges through the electrostatic potential in that middle, with spin–orbit coupling in the valence edge. It is the named face's, and the interface energy is the mean of that face's and the opposite one's. The interface energy is against the bulk semiconductor and the strained contact, whose strain energy is the learned potential's, at the chemical potentials given, and against the pure element for any added atoms. A relaxation has settled once its forces are under 0.12 eV/Å and the next step promises under 0.03 eV, or once they are under 0.35 eV/Å and two steps have gained under 0.03 eV.", "check_against_measurements": {"summary": "This method failed its comparison with measurements on such contacts. Against 8 published barriers of cleanly laid or reacted contacts on bare 6H-SiC, it was 0.39 eV off (root mean square), and 0.18 eV too high on average. Seven more, on oxygen-covered 3C-SiC, were 0.71 eV too low. Over all 15, the difference between two contacts was 0.51 eV off, which is worse than the 0.41 eV of predicting none, and had the right sign in only 12 of 23 pairs that differ by 0.2 eV or more. Most compounds, and interface energies, are unchecked. The calculated gaps are 0.11 to 0.14 eV under the measured ones in Hara's thesis (Kyoto University). So these values are this method's, and aren't known to be a real contact's.", "properties": {}}, "notes": ["with one cell, the barrier is that of the arrangement found, and another search could give a different one", "on this polar face the barrier is rough, as the potential's slope in the semiconductor's middle is followed in a straight line to the face", "every interface is clean and at 0 K; the search lets the outer 3 to 4 Å of each crystal mix, which for a reactive metal can take up most or all of the contact, as that may be only 11 Å thick", "the search is short and can miss the lowest arrangement, and the barriers have no image lowering or band bending", "the k-mesh is shifted to leave out the zone's centre, so states at a band's very edge aren't sampled; a negative barrier means that the Fermi level lies in the band, and its size is rough", "VASP supplied the band edges' small steps from the k-mesh to the true extrema, and the spin–orbit shift", "the search could add or remove outer atoms, so the element that meets the contact needn't be the one that usually ends this face"], "electron_barrier_eV": 1.23, "hole_barrier_eV": 1.9, "hse06_band_gap_eV": 3.14, "interface_energy_J_per_m2": 0.83, "values_are": "means over the cells", "cells_without_a_result": 0, "barrier_standard_error_eV": 0.27, "barrier_standard_error_is": "from the 0.27 eV by which such a contact's cells usually scatter", "chemical_potentials_against_the_elements_eV": {"Si": -0.36, "C": -0.36, "Sc": -1.37, "B": -0.69}, "cells": [{"contact_face": "(0001)", "contact_strains_percent": [-2.1, -2.1], "area_angstrom2": 24.6, "formula": "C27B24Sc15Si27", "electron_barrier_eV": 1.23, "hole_barrier_eV": 1.9, "interface_energy_J_per_m2": 0.83, "rough_electron_barrier_at_the_opposite_face_eV": 0.9, "k_mesh": [6, 6, 1], "largest_force_eV_per_angstrom": 0.11, "relaxation_settled": true, "thickest_mixed_layer_angstrom": 0.0, "contact_atoms": 39, "contact_atoms_over_3.6_angstrom_from_the_semiconductors": 30, "structure_from_the_learned_potential": {"lattice_angstrom": [[0.0, 5.327, 0.0], [-4.614, -2.664, 0.0], [0.008, 1.786, 38.877]], "species": ["B", "B", "B", "B", "B", "B", "Sc", "Sc", "Sc", "C", "C", "C", "Si", "Si", "Si", "C", "C", "C", "Si", "Si", "Si", "C", "C", "C", "Si", "Si", "Si", "C", "C", "C", "Si", "Si", "Si", "C", "C", "C", "Si", "Si", "Si", "C", "C", "C", "Si", "Si", "Si", "C", "C", "C", "Si", "Si", "Si", "C", "C", "C", "Si", "Si", "Si", "C", "C", "C", "Si", "Si", "Si", "Sc", "Sc", "Sc", "B", "B", "B", "B", "B", "B", "Sc", "Sc", "Sc", "B", "B", "B", "B", "B", "B", "Sc", "Sc", "Sc", "B", "B", "B", "B", "B", "B", "Sc", "Sc", "Sc"], "cartesian_positions_angstrom": [[-1.54, 2.658, -13.86], [-3.078, -0.006, -13.86], [-4.616, 2.658, -13.86], [-3.077, 1.77, -13.818], [-4.615, -0.894, -13.818], [-1.539, 4.434, -13.818], [-1.54, 0.886, -12.097], [-3.078, 3.549, -12.097], [-4.615, 0.886, -12.097], [-4.615, 2.662, -10.422], [-3.077, -0.001, -10.422], [-1.539, 2.662, -10.422], [-3.077, 1.774, -9.745], [-4.615, -0.89, -9.745], [-1.539, 4.438, -9.745], [-3.077, 1.774, -7.876], [-4.615, -0.89, -7.876], [-1.539, 4.437, -7.876], [-3.076, 3.55, -7.234], [-4.614, 0.886, -7.234], [-1.538, 0.886, -7.234], [-1.538, 0.887, -5.352], [-3.076, -1.776, -5.352], [-4.613, 0.887, -5.352], [-4.614, -0.889, -4.718], [-1.538, 4.438, -4.718], [-3.076, 1.775, -4.718], [-4.614, -0.888, -2.836], [-1.538, 4.44, -2.836], [-3.076, 1.776, -2.836], [-3.076, 0.0, -2.205], [0.0, 0.0, -2.205], [-1.538, 2.664, -2.205], [-3.076, 0.0, -0.312], [0.0, 0.0, -0.312], [-1.538, 2.664, -0.312], [-4.614, -0.888, 0.312], [-1.538, 4.44, 0.312], [-3.076, 1.776, 0.312], [-4.614, -0.888, 2.199], [-1.538, 4.44, 2.199], [-3.076, 1.776, 2.199], [-1.538, 0.888, 2.83], [-3.076, -1.776, 2.83], [-4.614, 0.888, 2.83], [-1.537, 0.888, 4.73], [-3.075, -1.775, 4.73], [-4.613, 0.888, 4.73], [-4.613, -0.888, 5.347], [-1.537, 4.44, 5.347], [-3.075, 1.776, 5.347], [-3.075, 1.777, 7.246], [-4.612, -0.886, 7.246], [-1.537, 4.441, 7.246], [-1.537, 2.665, 7.866], [-3.075, 0.002, 7.867], [-4.613, 2.665, 7.867], [-0.002, 5.33, 9.775], [-1.54, 2.665, 9.775], [-3.077, 0.002, 9.775], [-3.077, 1.777, 10.388], [-4.615, -0.886, 10.388], [-1.539, 4.441, 10.388], [-4.613, 2.665, 12.554], [-3.075, 0.001, 12.554], [-1.538, 2.664, 12.554], [-4.611, 0.886, 14.332], [-1.535, 0.886, 14.332], [-3.073, 3.549, 14.332], [-1.536, 4.438, 14.347], [-4.612, -0.89, 14.347], [-3.074, 1.774, 14.347], [-3.073, 0.002, 16.121], [-4.61, 2.666, 16.121], [-1.535, 2.666, 16.121], [-3.071, 3.552, 17.898], [-4.609, 0.888, 17.898], [-1.533, 0.888, 17.898], [-1.534, 4.44, 17.899], [-3.072, 1.776, 17.899], [-4.61, -0.888, 17.899], [-3.072, 0.004, 19.685], [-4.61, 2.668, 19.685], [-1.534, 2.668, 19.685], [-3.07, 3.554, 21.467], [-4.608, 0.89, 21.467], [-1.532, 0.89, 21.467], [-1.533, 4.442, 21.466], [-3.071, 1.778, 21.466], [-4.609, -0.886, 21.466], [-3.071, 0.006, 23.249], [-4.609, 2.67, 23.249], [-1.533, 2.67, 23.249]]}, "structure_relaxed_in_r2scan": {"lattice_angstrom": [[0.0, 5.327, 0.0], [-4.614, -2.664, 0.0], [0.006, 1.778, 38.841]], "species": ["B", "B", "B", "B", "B", "B", "Sc", "Sc", "Sc", "C", "C", "C", "Si", "Si", "Si", "C", "C", "C", "Si", "Si", "Si", "C", "C", "C", "Si", "Si", "Si", "C", "C", "C", "Si", "Si", "Si", "C", "C", "C", "Si", "Si", "Si", "C", "C", "C", "Si", "Si", "Si", "C", "C", "C", "Si", "Si", "Si", "C", "C", "C", "Si", "Si", "Si", "C", "C", "C", "Si", "Si", "Si", "Sc", "Sc", "Sc", "B", "B", "B", "B", "B", "B", "Sc", "Sc", "Sc", "B", "B", "B", "B", "B", "B", "Sc", "Sc", "Sc", "B", "B", "B", "B", "B", "B", "Sc", "Sc", "Sc"], "cartesian_positions_angstrom": [[-1.54, 2.663, -13.839], [-3.078, -0.001, -13.839], [-4.616, 2.663, -13.839], [-3.078, 1.775, -13.807], [-4.616, -0.889, -13.807], [-1.54, 4.438, -13.807], [-1.542, 0.888, -12.092], [-3.08, 3.552, -12.092], [-4.618, 0.888, -12.092], [-4.613, 2.661, -10.415], [-3.075, -0.002, -10.415], [-1.537, 2.661, -10.415], [-3.076, 1.774, -9.758], [-4.614, -0.89, -9.758], [-1.538, 4.437, -9.758], [-3.076, 1.775, -7.873], [-4.614, -0.889, -7.873], [-1.538, 4.438, -7.874], [-3.076, 3.551, -7.242], [-4.614, 0.887, -7.242], [-1.538, 0.887, -7.241], [-1.537, 0.887, -5.35], [-3.075, -1.777, -5.35], [-4.613, 0.887, -5.35], [-4.613, -0.889, -4.722], [-1.537, 4.438, -4.722], [-3.075, 1.775, -4.722], [-4.614, -0.888, -2.836], [-1.538, 4.44, -2.836], [-3.076, 1.776, -2.836], [-3.076, 0.0, -2.205], [0.0, 0.0, -2.205], [-1.538, 2.664, -2.205], [-3.076, 0.0, -0.312], [0.0, 0.0, -0.312], [-1.538, 2.664, -0.312], [-4.614, -0.888, 0.312], [-1.538, 4.44, 0.312], [-3.076, 1.776, 0.312], [-4.614, -0.888, 2.199], [-1.538, 4.44, 2.199], [-3.076, 1.776, 2.199], [-1.538, 0.888, 2.83], [-3.076, -1.776, 2.83], [-4.614, 0.888, 2.83], [-1.538, 0.888, 4.724], [-3.076, -1.775, 4.724], [-4.613, 0.889, 4.724], [-4.614, -0.887, 5.347], [-1.538, 4.44, 5.347], [-3.076, 1.777, 5.347], [-3.075, 1.777, 7.237], [-4.614, -0.888, 7.237], [-1.538, 4.44, 7.237], [-1.538, 2.664, 7.866], [-3.076, 0.001, 7.866], [-4.613, 2.664, 7.866], [0.0, 5.328, 9.761], [-1.537, 2.665, 9.761], [-3.075, 0.001, 9.761], [-3.075, 1.777, 10.401], [-4.613, -0.887, 10.401], [-1.538, 4.441, 10.401], [-4.612, 2.664, 12.627], [-3.074, 0.001, 12.627], [-1.536, 2.664, 12.627], [-4.611, 0.889, 14.36], [-1.535, 0.889, 14.36], [-3.073, 3.552, 14.36], [-1.536, 4.44, 14.375], [-4.611, -0.887, 14.375], [-3.073, 1.777, 14.375], [-3.073, 0.001, 16.148], [-4.611, 2.664, 16.148], [-1.535, 2.664, 16.148], [-3.072, 3.552, 17.92], [-4.61, 0.889, 17.92], [-1.535, 0.889, 17.92], [-1.535, 4.441, 17.92], [-3.073, 1.777, 17.92], [-4.611, -0.887, 17.92], [-3.073, 0.001, 19.691], [-4.611, 2.665, 19.691], [-1.535, 2.665, 19.691], [-3.072, 3.552, 21.466], [-4.61, 0.889, 21.466], [-1.534, 0.889, 21.466], [-1.535, 4.441, 21.466], [-3.073, 1.777, 21.466], [-4.611, -0.886, 21.466], [-3.072, 0.001, 23.236], [-4.61, 2.665, 23.236], [-1.534, 2.665, 23.236]]}}], "notes_on_the_results": {"notes": ["the chemical potentials given are in the middle of the range that the two crystals allow; the search could add or remove atoms at those, as if from a reservoir, and the interface energy includes what that gained; had the two crystals been their only source, with pure elements left over, the same cells would give about 2.2 J/m², or less if those elements reacted in turn"]}, "run_times": ["structure search with the learned potential PET-MAD, 3 runs (93 to 245 atoms): 487 to 1,159 s each on 16 vCPUs (AMD EPYC).", "r²SCAN relaxation in our DFT code (93 atoms): 105 s on 16 vCPUs (AMD EPYC).", "r²SCAN single point in our DFT code (93 atoms): 113 s on 16 vCPUs (AMD EPYC)."]}